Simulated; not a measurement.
{"formula": "Ca2Ni3PdSn4", "space_group": "P-4m2", "property": "plasma frequency and Fermi velocity", "method": {"name": "r²SCAN", "program": "The DFT code and BoltzTraP2 26.3.1", "known_error": "In our tests on 28 metals, its plasma frequencies missed the measured ones by 13% in the median and were mostly too high, most of all in the magnets Fe and FeSn, at 1.7 and 2.6 times the measured."}, "notes": ["BoltzTraP2 interpolated the bands from 252 irreducible k-points. The sums over the Fermi surface are at 300 K, without spin–orbit coupling. The plasma frequency is Drude's, unscreened. All electrons are taken to have one mean free path λ, which isn't calculated. Correlations that make electrons heavier are left out."], "values": {"plasma_frequency_eV": 4.72, "rms_fermi_velocity_1e5_m_per_s": 5.96, "resistivity_times_mean_free_path_1e-16_ohm_m2": 13.5, "lowest_plasma_frequency_eV": 3.61, "highest_plasma_frequency_eV": 5.19, "resistivity_times_mean_free_path_along_best_axis_1e-16_ohm_m2": 10.7, "resistivity_times_mean_free_path_along_worst_axis_1e-16_ohm_m2": 28.5}, "structure": {"cell": {"a": 4.428, "c": 10.343}, "sites": [["Ca", "2g", 0, 0.5, 0.2459], ["Ni", "1a", 0, 0, 0], ["Ni", "2g", 0, 0.5, 0.6264], ["Pd", "1b", 0.5, 0.5, 0], ["Sn", "1c", 0.5, 0.5, 0.5], ["Sn", "1d", 0, 0, 0.5], ["Sn", "2g", 0, 0.5, 0.8676]], "relaxed_in": "r²SCAN", "starting_structure": "a calculated one from the Alexandria database"}, "ground_state": {"method": "r²SCAN", "program": "dft", "energy_above_hull_meV_per_atom": 46, "magnetic_order": "none"}, "notes_on_the_results": {"notes": ["The plasma frequency is 5.19 eV in the ab plane and 3.61 along c, with a root mean square of 4.72. On their own k-mesh, these sums have 0.49 states per eV and atom at the Fermi level.", "The resistivity times λ is 10.7 × 10⁻¹⁶ Ω m² in the ab plane and 28.5 along c, with a harmonic mean of 13.5."]}, "run_times": {"this_property": ["r²SCAN single point with band energies (10 atoms, 256 k-points, bands at 50 k-points): 30 s on 4 vCPUs (AMD EPYC).", "r²SCAN single point with band energies, 4 runs (10 atoms, 256 k-points): from 11 s (bands at 115 k-points) to 46 s (bands at 320 k-points) on 16 vCPUs (AMD EPYC), summing to 1.9 min.", "BoltzTraP2, band interpolation and Boltzmann transport, 3 runs (10 atoms, 8 bands): from 7 s (50 irreducible k-points) to 10 s (252 irreducible k-points) on 4 vCPUs (AMD EPYC), summing to 27 s.", "Together these used 34 vCPU-minutes."]}}